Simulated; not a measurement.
{"formula": "Zn2SnSe4", "space_group": "I-4", "property": "infrared spectrum", "method": {"name": "r²SCAN+rVV10, from the harmonic vibrations at Γ and the Born charges, with the response to a field in r²SCAN", "program": "dft", "known_error": "In our tests of r²SCAN on 200 measured infrared and Raman lines of 41 crystals, half of the frequencies were within 1.6% and nine in ten within 7%, soft ones worst, but no intensity was compared with a measurement."}, "notes": ["By symmetry, the optical modes are 3A, seen in Raman spectra alone; and 5B + 5E, seen in both Raman and infrared spectra.", "Only a few kinds of bond are examined in naming a mode's motion, so it may also stretch others.", "The lines are at their harmonic, transverse frequencies. Stability away from Γ wasn't calculated. Intensities are areas, averaged over directions and for a mole of the formula as it's written. A relative one has the largest as 100, and is null where symmetry forbids the line. Brackets give the direction of the field that is absorbed. Only the main shares of the kinetic energy are given.", "The values leave out spin–orbit coupling.", "The remaining notes are on the crystal's structure and ground state.", "The gap in r²SCAN+rVV10 is typically 20 to 30% too narrow, by our tests.", "With spin–orbit coupling a gap in r²SCAN+rVV10 is usually too narrow, so it needn't be nearer the real one than the gap without."], "values": {"infrared_active_lines": 10, "strongest_line_cm-1": 185, "its_intensity_km_per_mol": 316, "total_intensity_km_per_mol": 1152, "highest_polar_longitudinal_frequency_cm-1": 260, "lines": [{"frequency_cm-1": 71, "symmetry": "E (⊥ c)", "relative_intensity": 4, "raman_active": true, "kinetic_energy": "Se 53%, Zn 34%"}, {"frequency_cm-1": 81, "symmetry": "B (∥ c)", "relative_intensity": 2, "raman_active": true, "kinetic_energy": "Se 37%, Zn 35%, Sn 28%"}, {"frequency_cm-1": 96, "symmetry": "E (⊥ c)", "relative_intensity": 0, "raman_active": true, "kinetic_energy": "Se 48%, Zn 29%, Sn 22%"}, {"frequency_cm-1": 106, "symmetry": "B (∥ c)", "relative_intensity": 11, "raman_active": true, "kinetic_energy": "Se 49%, Zn 47%"}, {"frequency_cm-1": 136, "symmetry": "A", "relative_intensity": null, "raman_active": true, "kinetic_energy": "Se 100%"}, {"frequency_cm-1": 182, "symmetry": "A", "relative_intensity": null, "raman_active": true, "kinetic_energy": "Se 100%", "motion": "stretches Zn–Se"}, {"frequency_cm-1": 185, "symmetry": "E (⊥ c)", "relative_intensity": 100, "raman_active": true, "kinetic_energy": "Zn 61%, Se 38%", "motion": "stretches Zn–Se"}, {"frequency_cm-1": 191, "symmetry": "B (∥ c)", "relative_intensity": 35, "raman_active": true, "kinetic_energy": "Se 61%, Zn 39%", "motion": "stretches Zn–Se"}, {"frequency_cm-1": 200, "symmetry": "A", "relative_intensity": null, "raman_active": true, "kinetic_energy": "Se 100%", "motion": "stretches Sn–Se"}, {"frequency_cm-1": 209, "symmetry": "E (⊥ c)", "relative_intensity": 66, "raman_active": true, "kinetic_energy": "Zn 52%, Se 46%", "motion": "stretches Zn–Se"}, {"frequency_cm-1": 220, "symmetry": "B (∥ c)", "relative_intensity": 33, "raman_active": true, "kinetic_energy": "Zn 53%, Se 46%", "motion": "stretches Zn–Se"}, {"frequency_cm-1": 227, "symmetry": "E (⊥ c)", "relative_intensity": 78, "raman_active": true, "kinetic_energy": "Se 58%, Sn 42%", "motion": "stretches Sn–Se"}, {"frequency_cm-1": 246, "symmetry": "B (∥ c)", "relative_intensity": 35, "raman_active": true, "kinetic_energy": "Se 51%, Sn 46%", "motion": "stretches Sn–Se"}]}, "structure": {"cell": {"a": 5.586, "c": 11.244}, "sites": [["Zn", "2a", 0, 0, 0], ["Zn", "2c", 0, 0.5, 0.25], ["Sn", "2b", 0, 0, 0.5], ["Se", "8g", 0.2277, 0.2586, 0.8634]], "relaxed_in": "r²SCAN+rVV10", "starting_structure": "a calculated one from the Alexandria database"}, "ground_state": {"method": "r²SCAN+rVV10", "program": "dft", "energy_above_hull_meV_per_atom": 27, "magnetic_order": "none"}, "notes_on_the_results": {"notes": ["The Born charges, as means over directions and each element's atoms, are 2.08 for Zn, 3.01 for Sn and −1.79 for Se. A line's dipole needn't follow from the mean Born charges, since their principal values run from −2.36 to −0.96 for Se."]}, "run_times": {"this_property": ["r²SCAN+rVV10 finite-difference Γ-point phonons with their ground state (7 atoms, 128 k-points): 71 s on 16 vCPUs (Intel Xeon).", "r²SCAN DFPT permittivity and Born charges with their ground state (7 atoms, 128 k-points, further k-points of its own for the field's response): 29 s on 16 vCPUs (AMD EPYC).", "Together these used 27 vCPU-minutes."]}}